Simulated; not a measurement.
{"formula": "Eu2H3Cl", "space_group": "P-3m1", "property": "band gap and magnetic moments under pressure", "method": {"name": "r²SCAN, from cells of slightly less and more volume with the shape and atoms relaxed, at 0 K", "program": "dft", "known_error": "In our tests of r²SCAN on nine mostly stiff crystals without moments, the gap's dE/d ln V was on average 1.0 eV from the measured one and its dE/dP 7 meV per GPa, though a soft crystal's error per GPa can be many times that, and those tests say nothing of a magnet's slopes."}, "notes": ["The remaining notes are on the crystal's structure and ground state.", "r²SCAN can make the volume of a compound of divalent Eu 5% too small.", "r²SCAN puts europium's filled 4f states too high, so the real gap may be much wider than r²SCAN's.", "r²SCAN can choose the wrong magnetic order, or give one to a crystal that really has none."], "caution": "The crystal's structure or ground state is in some doubt; see the notes after the results.", "values": {"gap_slope_with_pressure_meV_per_GPa": -65.3, "gap_slope_with_log_volume_eV": 2.85, "least_direct_gap_slope_with_log_volume_eV": 2.82, "log_moment_slope_with_log_volume": 0.0, "hydrostatic_bulk_modulus_GPa": 43.6}, "structure": {"cell": {"a": 4.021, "c": 6.755}, "sites": [["Eu", "2d", "1/3", "2/3", 0.2007], ["H", "1a", 0, 0, 0], ["H", "2d", "1/3", "2/3", 0.8457], ["Cl", "1b", 0, 0, 0.5]], "relaxed_in": "r²SCAN", "starting_structure": "a calculated one from the Materials Project"}, "ground_state": {"method": "r²SCAN", "program": "dft", "energy_above_hull_meV_per_atom": 10, "band_gap_eV": 0.22, "magnetic_order": "ferromagnetic", "kind_of_order_is_decided_in_this_method": false}, "notes_on_the_results": {"notes": ["With 1% less and more volume (steps of 0.01 in ln V), and the shape and atoms relaxed, in the same magnetic order, the pressure changes by +0.45 and −0.43 GPa, which is a bulk modulus of 43.6 GPa. Each 1% of volume changes a by 0.29% and c by 0.42%.", "The r²SCAN gap changes by −28 meV when squeezed and by +29 meV when stretched, so dE/d ln V is 2.85 eV and dE/dP is −65.3 meV per GPa.", "The least direct gap changes by −28 meV when squeezed and by +28 meV when stretched, so its dE/d ln V is 2.82 eV and its dE/dP is −64.7 meV per GPa.", "The integral of the spin density's size, which is 2.37 μB per atom, changes by 0.00% when squeezed and by 0.00% when stretched, so d ln m/d ln V is 0.00. The net moment doesn't change.", "The remaining notes are on the crystal's structure and ground state.", "The magnetic order is undecided, since the lowest states are too close to rank with confidence.", "The gap depends on the order: in r²SCAN and on the same k-points, another state, with opposed spins and no net moment, has a gap that is 0.19 eV wider."]}, "run_times": {"this_property": ["r²SCAN relaxation in a fixed cell, 5 runs (6 atoms, 450 k-points, spin-polarised): from 8 s (1 step) to 12 s (3 steps) on 16 vCPUs (AMD EPYC), summing to 48 s.", "r²SCAN single point with band energies, 3 runs (6 atoms, 450 k-points, bands at 174 k-points, spin-polarised): 9 to 12 s each on 16 vCPUs (AMD EPYC), summing to 30 s.", "Together these used 21 vCPU-minutes."]}}